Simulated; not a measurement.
{"formula": "ZnTaO3F", "space_group": "P-1", "property": "point defect", "of": {"defect": "N on O's site", "site": ["O", "2i", 0.212, 0.384, 0.9021]}, "method": {"name": "r²SCAN supercell at one k-point, searched from several starting structures in PBEsol, corrected for its size, and set against HSE06's band edges", "program": "VASP 6.6.1, with our DFT code for the band edges and the permittivity, and pydefect 0.10.1 for the correction", "known_error": "Twenty-four acceptors' levels were 0.26 eV from measured ones on average, and mostly too deep; formation energies were 0.5 eV off for Schottky and Frenkel pairs, nearly all in halides, and a like calculation of neutral oxygen vacancies was 0.8 eV off."}, "notes": ["The band edges are HSE06's, by our DFT code, 6.0 eV apart. Aligned by the mean electrostatic potential, HSE06's valence-band top lies 0.87 eV below r²SCAN's, and its conduction-band bottom 0.38 eV above r²SCAN's, whose gap is 4.72 eV with the supercell's settings. These values leave out spin–orbit coupling, which narrows the ground state's gap by 0.02 eV. Unless it is said below, a deep level stays put while those edges move, so its depth changes by that edge's shift.", "Only the nearest neighbours are listed, so longer bonds may be left out.", "The remaining notes are on the crystal's structure and ground state.", "In a wide-gap oxide of Ti, V, Nb, Ta, Mo or W, the gap in r²SCAN is typically 0 to 15% below the measured edge of absorption, by our tests."], "caution": "Some of these results are doubtful; see the notes after them.", "values": {"stable_charges": null, "transition_levels": null, "formation_energy_with_fermi_level_at_valence_band_top_eV": null, "formation_energy_with_fermi_level_in_mid_gap_eV": null}, "structure": {"cell": {"a": 3.788, "b": 6.655, "c": 6.503, "alpha": 69.05, "beta": 88.51, "gamma": 87.3}, "sites": [["Zn", "2i", 0.1253, 0.3488, 0.2076], ["Ta", "2i", 0.2494, 0.1603, 0.7856], ["O", "2i", 0.212, 0.384, 0.9021], ["O", "2i", 0.2431, 0.3097, 0.4955], ["O", "2i", 0.2504, 0.9191, 0.1417], ["F", "2i", 0.2679, 0.8665, 0.739]], "relaxed_in": "r²SCAN", "starting_structure": "a calculated one from the Open Quantum Materials Database"}, "ground_state": {"method": "r²SCAN", "program": "our DFT code", "energy_above_hull_meV_per_atom": 33, "magnetic_order": "none"}, "notes_on_the_results": {"notes": ["Charges from +3 to −1 were calculated, in a supercell of 72 atoms whose images lie 9.9 Å apart. There, at one mean-value k-point, away from Γ, VASP relaxed 20 defect structures with PBEsol, and then, with r²SCAN, the best at each charge that the defect held. A relaxation stops, often at its first step in the second functional, once it is predicted to gain under 4 meV more in the first or 8 meV in the second, and that gain is counted. One that runs out of steps may have up to 50 meV left. The size correction (after Kumagai and Oba) uses a static permittivity of 8.0 to 17.6 by axis. Of three sites it is on the one that is lowest at a charge of −1, by 0.43 and 0.90 eV in PBEsol. Its other charges were started only there, and on another site its levels may differ.", "The defect's levels aren't settled, since at a charge of +1 a run didn't finish or didn't settle.", "The study goes on without counting those runs of the defect, so none of the numbers below is settled. As the Fermi level rises through the gap, the defect's charge goes from +3 to +2, then 0, then −1. (+3/+2) lies 0.74 eV above the valence-band top and 5.24 eV below the conduction-band bottom. (+2/0) lies 1.72 eV above the valence-band top and 4.26 eV below the conduction-band bottom. It takes more than one electron at once, but there the charge +1 lies 0.01 eV higher, so near that a negative U isn't shown. (0/−1) lies 2.07 eV above the valence-band top and 3.91 eV below the conduction-band bottom. A missing state could only deepen the acceptor level.", "At a charge of −1, it has 3 Zn at 1.92 to 2.01 Å and 1 Ta at 1.93 Å, where O had 1 Ta at 1.90 Å and 2 Zn at 1.94 to 2.06 Å, and one Zn atom has moved 0.8 Å towards the defect's site. At a charge of 0, with one unpaired electron and 74% of the atoms' spin on one N, it has 2 Zn at 1.93 to 1.99 Å and 1 Ta at 2.04 Å, where O had 1 Ta at 1.90 Å and 2 Zn at 1.94 to 2.06 Å (of which 1 Zn is now 2.79 Å away), and lies 0.4 Å off the site, and one Zn atom has moved 0.8 Å towards the defect's site. At a charge of +2, with one unpaired electron and 71% of the atoms' spin on one N, it has 1 O at 1.40 Å, 1 Ta at 2.06 Å and 1 Zn at 2.11 Å, where O had 1 Ta at 1.90 Å and 2 Zn at 1.94 to 2.06 Å (of which 1 Zn is now 3.32 Å away), and lies 1.1 Å off the site, and one Zn atom has moved 1.5 Å away from the defect's site. At a charge of +3, it has 1 O at 1.28 Å, where O had 1 Ta at 1.90 Å and 2 Zn at 1.94 to 2.06 Å (of which 2 Zn are now 2.30 to 3.46 Å away and 1 Ta is now 2.13 Å away), and lies 1.3 Å off the site, and one Zn atom has moved 1.4 Å away from the defect's site.", "Formation energy, not settled: 1.62 eV with the Fermi level in mid-gap (−1.64 eV at the valence-band top and −1.37 eV at the conduction-band bottom), under the conditions of growth that favour the defect most, with chemical potentials, counted from the elements at 0 K, of −1.03 eV for N and −3.33 eV for O, in equilibrium with N₂ gas at 1000 K and 1 bar, elemental Zn, solid ZnF₂ from the Materials Project, solid ZnTa₂O₆ from the Materials Project and solid TaO₂F from our own calculations. Where the energy is below zero, the defect would form until it had moved the Fermi level. These energies put the crystal 33 meV per atom above its competing phases of other formulas, so it is taken as level with them, which narrows the chemical potentials' range or fixes them.", "At a charge of 0 the defect can capture an electron from the conduction-band bottom, which frees 3.91 eV. Its luminescence isn't settled, since its levels aren't, so these numbers are only for information. The atoms then move, by 6.0 amu^½ Å in mass-weighted distance, and give 1.62 eV to phonons, so the emission peaks at 2.29 eV. Of that relaxation, 0.41 eV is the correction for the cell's size, mostly for the ions' polarisation beyond it. The motion and its forces are only those within the cell. By the forces that set off that motion, the phonons' mean energy is 48 meV, and so the Huang–Rhys factor is 34. That makes the band 0.66 eV wide at half its height in the cold, and 0.77 eV at 300 K. The two states' parabolas cross 0.80 eV up, which is the classical barrier to capture without light. Any error in HSE06's gap passes into these energies.", "At a charge of +1 at least one starting structure didn't settle, or rearranged the whole cell, and is left out."]}, "run_times": {"this_property": ["Our DFT code, r²SCAN single point (12 atoms, 54 k-points): 10 s on 4 vCPUs (AMD EPYC).", "Our DFT code, HSE06 single point with band energies (12 atoms, 45 k-points, bands at 8 k-points): 94 s on 16 vCPUs (AMD EPYC).", "Our DFT code, r²SCAN single point with band energies (12 atoms, 128 k-points, bands at 4 k-points): 14 s on 4 vCPUs (AMD EPYC).", "Our DFT code, r²SCAN DFPT Γ-point phonons, permittivity and Born charges with their ground state (12 atoms, 54 k-points, further k-points of its own for the field's response): 24 s on 16 vCPUs (AMD EPYC).", "pydefect, finite-size charge corrections, 23 runs: 2 to 4 s each on 4 vCPUs, summing to 63 s.", "Its runs, timed or not, include those on the perfect crystal, and any on an element, but not those behind its hull of competing phases."]}}